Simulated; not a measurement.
{"formula": "Ba5Sn2Sb", "space_group": "I4/mcm", "property": "Mössbauer parameters", "of": {"nucleus": "121Sb"}, "method": {"name": "r²SCAN", "program": "dft", "known_error": "In our tests its isomer shifts missed 16 measured ones by 0.5 mm/s on average, and its quadrupole couplings missed 83 measured ones of various elements, three of them Sb's, by 10% in the median."}, "notes": ["The parameters are for atoms at rest. Velocities are for the γ ray of 37.13 keV. The coupling is eQVzz, for the ground level's tabulated quadrupole moment Q of −543 mb (Stone, IAEA, INDC(NDS)-0833, 2021).", "The hyperfine field rests on the calculated magnetic order, leaves out its orbital and dipolar parts, and isn't given as a value. At Sb in Pd₂MnSb it was 15% too large (Phys. Rev. C 13, OSTI 7362589).", "The isomer shift is against InSb, from the density at the nucleus by a straight line that is fitted to the measured shifts of 16 sites. In our tests that line put InSb itself at +0.47 mm/s, and not at zero. How well it ranks similar crystals hasn't been tested.", "Spin–orbit coupling is left out, which can move the gradients at and beside Sn and Sb. In our tests it moved some heavy elements' by next to nothing, and Bi's in Bi₂Se₃ by over half.", "The gradients are those of the magnetic state, whose order, uneven filling of the orbitals or slight distortion can give a site a gradient or an asymmetry that the structure's symmetry forbids.", "The remaining notes are on the crystal's structure and ground state.", "r²SCAN can give a metal moments that are too large, or that the real one lacks, and can choose the wrong order."], "caution": "The crystal's structure or ground state is in some doubt; see the notes after the results.", "values": {"sites": {"Sb": {"isomer_shift_mm_per_s": 1.05, "quadrupole_coupling_mm_per_s": -1.99, "Vzz_1e21_V_per_m2": 4.54, "asymmetry": 0, "Vzz_axis": "along c", "contact_hyperfine_field_T": null}}}, "structure": {"cell": {"a": 9.131, "c": 16.517}, "sites": [["Ba", "4c", 0, 0, 0], ["Ba", "16l", 0.173, 0.673, 0.1456], ["Sn", "8h", 0.384, 0.884, 0], ["Sb", "4a", 0, 0, 0.25]], "relaxed_in": "r²SCAN", "starting_structure": "a calculated one from the Alexandria database"}, "ground_state": {"method": "r²SCAN", "program": "dft", "energy_above_hull_meV_per_atom": 13, "magnetic_order": "ferromagnetic", "kind_of_order_is_decided_in_this_method": false}, "notes_on_the_results": {"notes": ["At Sb the calculation gives a contact hyperfine field of +4.3 T, counted as positive along the crystal's net spin moment.", "By Löwdin's projections, Sb's valence shell holds 1.58 s and 4.01 p electrons, of which the p orbital along the axis of Vzz holds 1.32 electrons, and the two across it 1.35 each on average. These counts move charge from anions to cations, so they compare only between sites with like neighbours, and to about 0.03 electron. In our tests an imbalance of under 0.2 electron followed the gradient poorly. In a few test crystals an s electron was worth about −19 mm/s of shift, and a p electron +1.", "The remaining notes are on the crystal's structure and ground state.", "The magnetic order is undecided, since a rougher run with opposed spins, which are slight within the atomic spheres, ended near or below parallel spins and wasn't followed up."]}, "run_times": {"this_property": ["r²SCAN single point with electric field gradients (16 atoms, 75 k-points, spin-polarised): 27 s on 16 vCPUs (AMD EPYC).", "r²SCAN single point (16 atoms, 75 k-points, spin-polarised): 32 s on 16 vCPUs (AMD EPYC).", "Together these used 16 vCPU-minutes."]}}